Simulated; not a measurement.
{"formula": "Cs2Tl3OsO6", "space_group": "C2/m", "property": "relaxed structure and formation energy", "method": {"name": "r²SCAN", "program": "our DFT code", "known_error": "On oxides and halides in our tests, it missed measured formation enthalpies by 0.07 eV per atom and volumes by 1% on average. Its competing phases and elements may have used any of our builds. Put on one zero, their energies agreed within 0.13 meV per atom in nine of ten, but about one magnetic run in fifty ended in another state."}, "notes": ["A learned potential took the relaxation's first steps, and DFT finished it. No distortion of lower symmetry was looked for, except any that an order of spins or orbitals brings, so the crystal may be unstable against one.", "The values with spin–orbit coupling rest on a further run, with no atom moved and the spins started along c. All the others leave it out. In our tests on six compounds, our DFT code and VASP differed by 0.01 eV per atom on average in the coupling's effect on the formation energy.", "The hull is built from a list of measured and predicted phases of these elements, in the same method. Most of those were relaxed by a learned potential and then loosely by DFT, which in a few left the potential's cell as it was.", "In our tests the cohesive energies of 22 transition metals missed by 0.4 eV per atom on average, and a compound carries its elements' errors in proportion.", "Without spin–orbit coupling, which lowers free atoms of Tl, Pb, Bi and Po, the cohesive energy is too high.", "The states at the Fermi level are averaged over about 0.1 eV.", "A label such as Tl1 counts that element's sites, in the structure's order.", "The formation energy is relative to bcc Cs, hcp Tl, hcp Os and O₂ molecules.", "Our list of phases has no other structure of this formula, so none was compared.", "Without a U, r²SCAN can turn an insulating oxide or halide with moments into a metal.", "The magnetic orders were compared without spin–orbit coupling, which is strong on Os, and can change which is lowest.", "r²SCAN can give a metal moments that are too large, or that the real one lacks, and can choose the wrong order."], "caution": "Some of these results are doubtful; see the notes after them.", "structure": {"cell": {"a": 6.751, "b": 12.767, "c": 6.058, "beta": 109.65}, "sites": [["Cs", "4g", 0, 0.1778, 0], ["Tl", "2c", 0, 0, 0.5], ["Tl", "4h", 0, 0.3626, 0.5], ["Os", "2b", 0, 0.5, 0], ["O", "4i", 0.3399, 0, 0.221], ["O", "8j", 0.1764, 0.3968, 0.185]], "relaxed_in": "r²SCAN", "before_relaxation": {"source": "a calculated one from the Alexandria database", "space_group": "C2/m", "cell": {"a": 6.817, "b": 13.001, "c": 6.165, "beta": 109.5}, "sites": [["Cs", "4g", 0, 0.1769, 0], ["Tl", "2c", 0, 0, 0.5], ["Tl", "4h", 0, 0.3649, 0.5], ["Os", "2b", 0, 0.5, 0], ["O", "4i", 0.3376, 0, 0.2165], ["O", "8j", 0.177, 0.397, 0.1858]]}}, "values": {"formation_energy_eV_per_atom": -1.16, "energy_above_hull_meV_per_atom": 44, "cohesive_energy_eV_per_atom": 3.89, "band_gap_eV": 0.0, "states_at_fermi_level_per_eV_per_atom": 0.24, "unenhanced_sommerfeld_coefficient_mJ_per_K2_per_mol_of_atoms": 0.56, "density_g_per_cm3": 7.87, "volume_Å3_per_atom": 20.49, "magnetic_order": "ferromagnetic", "kind_of_order_is_decided_in_this_method": false, "net_moment_μB_per_formula_unit": 1.0, "formation_energy_with_spin_orbit_eV_per_atom": -1.131, "band_gap_with_spin_orbit_eV": 0.0, "states_at_fermi_level_with_spin_orbit_per_eV_per_atom": 0.2, "dimensions_of_bonding": 3, "is_polar": false, "nearest_neighbours_Å": {"Os–O": 1.87, "Tl–O": 2.42, "Cs–O": 2.93}, "neighbours": {"Cs": "6 O (2 at 2.93, 2 at 3.10 and 2 at 3.18 Å)", "Tl1": "4 O at 2.71 Å [TlO₄, flat, with angles of 58, 122 and 180°]", "Tl2": "4 O (2 at 2.42 and 2 at 2.60 Å) [TlO₄, all to one side, with angles of 65, 87, 101 and 161°]", "Os": "6 O (4 at 1.87 and 2 at 1.98 Å) [OsO₆ octahedron]", "O1": "1 Os at 1.98 Å, 2 Tl at 2.42 Å and 2 Cs at 3.18 Å", "O2": "1 Os at 1.87 Å, 2 Tl at 2.60 and 2.71 Å and 2 Cs at 2.93 and 3.10 Å"}, "shortest_distances_of_other_pairs_Å": {"Tl–Os": 3.5, "Tl–Tl": 3.51, "Cs–Tl": 3.74, "Cs–Cs": 3.85}, "lowest_mixture_of_other_formulas": [{"formula": "Cs3OsO5", "space_group": "Cmcm", "share_of_atoms": 0.375, "formation_energy_eV_per_atom": -1.586, "structure_is_by_analogy": true}, {"formula": "Tl2O", "space_group": "R-3m", "share_of_atoms": 0.25, "formation_energy_eV_per_atom": -0.664, "structure_is_from": "the Materials Project"}, {"formula": "Tl4OsO5", "space_group": "I4/m", "share_of_atoms": 0.208, "formation_energy_eV_per_atom": -0.92, "structure_is_from": "our own calculations"}, {"formula": "Cs2OsO5", "space_group": "P6_3/m", "share_of_atoms": 0.167, "formation_energy_eV_per_atom": -1.513, "structure_is_by_analogy": true}], "energy_above_that_mixture_meV_per_atom": 44}, "notes_on_the_results": {"notes": ["Through its 4 O, Tl1 shares edges with 2 Os, and corners with 4 Tl (Tl–O–Tl 91°). Through its 4 O, Tl2 shares edges with 1 Tl and 2 Os, and corners with 2 Tl (Tl–O–Tl 91°). Through its 6 O, Os shares edges with 6 Tl. That count leaves out Cs.", "The magnetic order is undecided, since the lowest states are too close to rank with confidence.", "Its Fermi level lies about 0.4 eV above a gap of about 0.6 eV, with 1 electron between them for every 12 atoms."]}, "run_times": {"relaxation_and_ground_state": ["The learned potential PET-MAD, first guess at the structure, which DFT may not use (12 atoms): 9 s on 4 vCPUs (AMD EPYC).", "Our DFT code, r²SCAN single point, 3 runs (12 atoms): from 16 s (80 k-points, light settings) to 26 s (80 k-points, spin-polarised, light settings) on 4 vCPUs (Intel Xeon), summing to 62 s.", "Our DFT code, r²SCAN single point, 12 runs (spin-polarised): from 7 s (12 atoms, 96 k-points, light settings) to 2.2 min (48 atoms, 128 k-points) on 16 vCPUs, summing to 6.4 min.", "Our DFT code, r²SCAN relaxation (12 atoms, 160 k-points, spin-polarised, 7 steps): 22 s on 16 vCPUs (Intel Xeon).", "Our DFT code, r²SCAN single point with band energies, 2 runs (12 atoms, 8×8×8 k-mesh, spin-polarised): 25 s (bands at 42 k-points) and 47 s (bands at 266 k-points) on 16 vCPUs (Intel Xeon).", "Our DFT code, r²SCAN single point with density of states (12 atoms, 80 k-points, 640-point k-mesh for the density of states, spin-polarised): 15 s on 16 vCPUs (Intel Xeon).", "Our DFT code, r²SCAN+SOC single point with density of states (12 atoms, 80 k-points, 640-point k-mesh for the density of states): 5.2 min on 16 vCPUs (Intel Xeon).", "Together these used 3.7 vCPU-hours."]}}